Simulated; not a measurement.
{"material": "rutile TiO₂ with 2 Er for Ti and 1 O vacancy in 8 formula units, in the lowest arrangement found, stress-free", "wanted": "its permittivity, soft modes and gap, as a capacitor's dielectric", "series": ["rutile TiO₂ with 2 M for Ti and 1 O vacancy in 8 formula units, in the lowest arrangement found, stress-free: M changes", "rutile TiO₂ with n times 2 Er for Ti and 1 O vacancy, in the lowest arrangement found, stress-free: the share changes"], "method": "Plane-wave PAW DFT in VASP 6.6.1 (a patched build, r10), at 0 K and without spin, in a neutral periodic cell, Ti₆Er₂O₁₅. It has a cutoff of 600 eV, mostly the GW potentials, a correction for Pulay stress, and 16 k-points, moved a quarter of a step off Γ. The 4f shell of Er is held in the core. The learned potential PET-MAD relaxed all 16 distinct arrangements of the added and missing atoms. It then searched for distortions from 190 shaken starts, and PBEsol relaxed its lowest minimum. The arrangements had two searches, of which the second and longer favoured symmetric ones, and replaced the first only if PBEsol put it 3 meV per formula unit lower. As the cell repeats, its added Er atoms form endless sheets of sites under 4.7 Å apart. Each functional relaxed the atoms and the lattice itself, and went on downhill wherever a vibration at Γ was unstable, alone or with a strain, whose stiffness was taken from the learned potential. So only distortions with this cell's period were tried. Force constants are by central differences: along all 66 directions in PBEsol, and along the soft and polar ones (11 in r²SCAN+rVV10 and 12 in the LDA) in the others, with PBEsol's between the rest. Optical permittivities and Born charges are by perturbation theory, which VASP doesn't have for meta-GGAs. So each permittivity that is labelled r²SCAN+rVV10 has that functional's structure and forces, but PBEsol's optical part and Born charges on that structure. For fields of 1 MV/cm, the atoms are relaxed at fixed strain under the field's forces on their zero-field Born charges, with the symmetry that the field leaves. Gaps are on a finer mesh through Γ. A hybrid's is for the r²SCAN+rVV10 structure, as PBEsol's gap there plus the hybrid's change from it on a coarse mesh. The dielectric-dependent hybrid is PBE0 with its share of exact exchange set to 1 over PBEsol's mean optical permittivity there.", "definitions": "Permittivities are relative and at fixed strain, for one domain with classical ions at 0 K, and have no part from moving walls, hopping defects or carriers. a, b and c are the conventional axes of the ideal rutile structure, as this cell deforms them. Where it shears them, values along a, b and c are along the three perpendicular directions that lie nearest to them. A mean is a third of the trace. A numerical range is for every force constant being 0.1 eV/Å² stiffer or softer, and a permittivity is given as over a value where a direction that carries a dipole is too flat to resolve. The permittivity between two fields is the change in electric displacement over the change in field, each applied to the relaxed cell. An axis's soft mode is the lowest transverse vibration that gives at least a tenth of the ions' permittivity along it, or else the one that gives most. Where several give about a tenth, a slight change in the forces can change which that is. A negative frequency is an imaginary one. A polar distortion is one that allows a polarisation which the ions on their ideal sites wouldn't, and may be only a dopant's off-centring. Shifts are from the nearest ideal sites, less the anions' mean shift. Their polarisation has no part from the electrons, and includes that of the atoms that move around a dopant or vacancy, which isn't ferroelectricity. Space groups hold within 0.012 Å, and coordinations are Hoppe's effective ones. A cell's framework is the bonds of the cations on Ti's sites, up to 1.3 times each one's mean length. The cell counts as its phase while it keeps most of the ideal framework's bonds, gains few others, and keeps roughly its shape, so it may be tilted, distorted, or rebuilt around a dopant.", "known_errors": ["Against measurements, where the first method is judged by marks that were set beforehand. In these checks alone, a cell with any polar distortion counts as having a 1/ε of 0, since none of the measured crystals is ferroelectric.", "1/ε of rutile, anatase, SnO₂ and GeO₂ at room temperature, in r²SCAN+rVV10, PBEsol and the LDA: 7 values are off by a mean 27%, 31% and 21%, or with signs −23%, −31% and −19% (mark 20%). That misses.", "1/ε of rutile, titanates and BaZrO₃ under 50 K, in r²SCAN+rVV10, PBEsol and the LDA: 6 values are off by a mean 32%, 49% and 31%, or with signs −27%, −49% and −2.7% (mark 20%). That misses.", "1/ε between undoped oxides or their axes, in r²SCAN+rVV10, PBEsol and the LDA: 20 changes are off by 23%, 24% and 26% of their mean size (mark 50%); the sign is right in 20, 20 and 20 of 20 (mark 80%). That passes. Scored again afterwards, with each polar cell's own permittivity: 20 changes are off by 24%, 26% and 26% of their mean size; the sign is right in 20, 19 and 20 of 20.", "1/ε with doping or alloying, in rutile, perovskites and MgO, where Al in rutile has only a sign, in r²SCAN+rVV10, PBEsol and the LDA: 7 changes are off by 132%, 122% and 136% of their mean size (mark 50%); the sign is right in 8, 5 and 7 of 10 (mark 80%). That misses. Scored again afterwards, with each polar cell's own permittivity: 7 changes are off by 62%, 72% and 63% of their mean size; the sign is right in 8, 6 and 7 of 10.", "SrTiO₃'s permittivity between ±1 MV/cm at room temperature, from a fit that is probably extrapolated, and which of two directions in rutile a field lowers more, in r²SCAN+rVV10, PBEsol and the LDA: 1 value is off by 39%, 54% and 17%, or with signs 39%, 54% and 17% (mark 30%); the sign is right in 1, 1 and 1 of 1 (mark 100%). That misses.", "Undoped oxides' soft modes at room temperature, in r²SCAN+rVV10, PBEsol and the LDA: 11 values are off by a mean 17%, 27% and 15%, or with signs −14%, −27% and −9% (mark 15%). That misses.", "Undoped oxides' lattice constants at room temperature, in r²SCAN+rVV10, PBEsol and the LDA: 12 values are off by a mean 0.2%, 0.3% and 1.2%, or with signs −0.2%, −0.3% and −1.2% (mark 0.5%). That passes.", "Undoped oxides' optical permittivity, which for the first method is PBEsol's on its structure, in r²SCAN+rVV10, PBEsol and the LDA: 7 values are off by a mean 15%, 16% and 15%, or with signs 15%, 16% and 15% (mark 10%). That misses.", "Undoped oxides' gaps, mostly optical ones, in HSE06, the dielectric-dependent hybrid, r²SCAN+rVV10, PBEsol and the LDA: 18 values are off by a mean 8%, 6%, 29%, 42% and 40%, or with signs −2.6%, 3.0%, −29%, −42% and −40% (mark 10%); 11 changes are off by 38%, 20%, 38%, 48% and 43% of their mean size (mark 50%); the sign is right in 10, 11, 10, 9 and 10 of 11 (mark 80%). That passes.", "Undoped rutile TiO₂ is much too soft here. Its permittivity in r²SCAN+rVV10 is about 270 along a and 440 along c, against a measured 90 and 167 at room temperature, and 115 and 251 at 4 K (Samara and Peercy). So it probably turns polar too readily with strain or dopants. In PBEsol even the stress-free crystal distorts, by its vibration at (½, ½, ¼), which the real one doesn't.", "A ferroelectric cell's permittivity is that of one frozen domain. So a dopant or strain that makes it more polar can lower it here, and yet raise it at room temperature, by bringing the Curie point nearer. No such permittivity has a check against measurements.", "A finer k-mesh moved a soft mode's force constant by up to 0.1 eV/Å² in rutile, anatase and SrTiO₃, which is about 3% of a permittivity of 100, and 30% of one of 1,000. Equivalent axes can differ by as much. Four cases were repeated whole on finer meshes, which moved their gaps by under 1%.", "In the first 63 repeats in Quantum ESPRESSO, with other potentials, PBEsol's 1/ε differed by a median 3%. Soft crystals differed more: KTaO₃'s permittivity was about 330 here and 2,500 there, and BaO's 109 and 75.", "A doped cell is one arrangement, and not an average over them. So the arrangement, and the cell's shape, can decide the sign of a change, and of a trend with the share.", "The learned potential slightly favours polar forms. Of the first 135 cells that were searched again from another seed, two ended lower, by 1 and 4 meV per formula unit. "], "static_permittivity_along_a_b_c": {"r²SCAN+rVV10": [30.2, 30.2, 41.6], "PBEsol": [30.9, 30.9, 42.8], "LDA": [29.4, 29.4, 38.2]}, "mean_static_permittivity": {"r²SCAN+rVV10": 34.0, "PBEsol": 34.9, "LDA": 32.3}, "principal_static_permittivities": {"r²SCAN+rVV10": [14.1, 41.6, 46.3], "PBEsol": [14.4, 42.8, 47.5], "LDA": [14.4, 38.2, 44.4]}, "optical_permittivity_along_a_b_c": {"PBEsol on the r²SCAN+rVV10 structure": [5.4, 5.4, 5.96], "PBEsol": [5.37, 5.37, 5.95], "LDA": [5.48, 5.48, 6.05]}, "along c (the most polarisable axis in PBEsol)": {"static_permittivity's_numerical_range": {"r²SCAN+rVV10": [40.7, 42.5], "PBEsol": [41.8, 43.9], "LDA": [37.5, 38.9]}, "permittivity_between_fields_of_±1_MV_per_cm": {"r²SCAN+rVV10": 41.3, "PBEsol": 42.6, "LDA": 38.1}, "polarisation_gained_in_each_field_uC_per_cm2": {"r²SCAN+rVV10": [3.57, 3.57], "PBEsol": [3.68, 3.68], "LDA": [3.28, 3.28]}, "energy_stored_in_each_field_J_per_cm3": {"r²SCAN+rVV10": [1.77, 1.77], "PBEsol": [1.82, 1.82], "LDA": [1.64, 1.64]}}, "soft_mode_along_a_b_c_per_cm": {"r²SCAN+rVV10": [222, 222, 122], "PBEsol": [213, 213, 117], "LDA": [248, 248, 126]}, "its_share_of_the_ions'_permittivity": {"r²SCAN+rVV10": [0.18, 0.18, 0.21], "PBEsol": [0.15, 0.15, 0.22], "LDA": [0.32, 0.32, 0.16]}, "the_cell's_lowest_and_highest_optical_vibration_per_cm": {"PBEsol": [41, 809]}, "gap_eV": {"r²SCAN+rVV10": 2.94, "PBEsol": 2.55, "LDA": 2.52, "HSE06": 4.15, "dielectric-dependent hybrid": 4.22}, "dielectric-dependent_hybrid's_share_of_exact_exchange": 0.179, "space_group": {"r²SCAN+rVV10": "Imm2, whose arrangement is itself polar", "PBEsol": "Imm2, whose arrangement is itself polar", "LDA": "Imm2, whose arrangement is itself polar"}, "a_b_c_A": {"r²SCAN+rVV10": [4.723, 4.723, 3.127], "PBEsol": [4.735, 4.735, 3.115], "LDA": [4.682, 4.682, 3.093]}, "angles_deg": {"r²SCAN+rVV10": [90.0, 90.0, 84.4], "PBEsol": [90.0, 90.0, 84.2], "LDA": [90.0, 90.0, 84.7]}, "volume_per_formula_unit_A3": {"r²SCAN+rVV10": 34.72, "PBEsol": 34.74, "LDA": 33.76}, "mean_polar_shift_of_Ti_along_a_b_c_A": {"r²SCAN+rVV10": [0.076, 0.076, 0.0], "PBEsol": [0.079, 0.079, 0.0], "LDA": [0.072, 0.072, 0.0]}, "polarisation_of_the_ions'_shifts_by_formal_charges_uC_per_cm2": {"r²SCAN+rVV10": 10.0, "PBEsol": 10.1, "LDA": 9.3}, "what_explains_them_in_r²SCAN+rVV10": {"by_element": {"Ti": {"mean_bond_A": 1.906, "shortest_bond_A": 1.764, "coordination": 4.9, "largest_shift_A": 0.44, "mean_PBEsol_born_charge_along_a_b_c_e": [5.2, 5.2, 5.94]}, "Er": {"mean_bond_A": 2.212, "shortest_bond_A": 2.179, "coordination": 5.9, "largest_shift_A": 0.14, "mean_PBEsol_born_charge_along_a_b_c_e": [4.08, 4.08, 4.78]}, "O": {"largest_shift_A": 0.24, "mean_PBEsol_born_charge_along_a_b_c_e": [-2.62, -2.62, -3.01]}}, "framework's_bonds": {"ideal": 45, "lost": 1, "new": 0}, "cations_on_the_sites_beside_each_anion_vacancy": ["Ti Ti Ti"], "valence_edge": {"over_the_mean_potential_at_the_oxygen_cores_eV": 122.45, "elements'_shares": {"O": 0.98}}, "conduction_edge": {"over_the_mean_potential_at_the_oxygen_cores_eV": 125.39, "elements'_shares": {"Ti": 0.93, "O": 0.06}}}, "changes": {"from": "rutile TiO₂, stress-free", "1000 over the mean static permittivity": {"r²SCAN+rVV10": 26.3, "PBEsol": 26.5, "LDA": 26.8, "methods_agree_on_the_sign": "yes"}, "the permittivity between fields of ±1 MV/cm along the most polarisable axis": {"r²SCAN+rVV10": -262.7, "PBEsol": -372.4, "LDA": -233.9, "methods_agree_on_the_sign": "yes"}, "the gap, in eV": {"r²SCAN+rVV10": 0.73, "PBEsol": 0.68, "LDA": 0.68, "HSE06": 0.75, "dielectric-dependent hybrid": 1.22, "methods_agree_on_the_sign": "yes"}}, "r²SCAN+rVV10_structure": {"cell_A": [[4.947, 4.947, 0.0], [4.489, -4.489, 0.0], [-4.718, -0.229, -6.254]], "fractional_positions": {"Ti": "0.3611 0.8934 0.7868; 0.0742 0.6066 0.2132; 0.8815 0.3661 0.7321; 0.3019 0.2500 0.5000; 0.6493 0.1339 0.2679; 0.8112 0.7500 0.5000", "Er": "0.9772 0.0000 0.0000; 0.4772 0.5000 0.0000", "O": "0.3729 0.1475 0.7202; 0.3729 0.5728 0.7202; 0.0704 0.7500 0.5000; 0.1527 0.3525 0.2798; 0.1527 0.9272 0.2798; 0.1567 0.4940 0.9881; 0.8518 0.0580 0.7171; 0.8518 0.6591 0.7171; 0.5590 0.2500 0.5000; 0.9334 0.2500 0.5000; 0.6347 0.4420 0.2829; 0.3055 0.0010 0.0019; 0.6686 0.0060 0.0119; 0.6347 0.8409 0.2829; 0.8036 0.4990 0.9981"}}, "run_times": ["a search with the learned potential PET-MAD, 4 runs (23 atoms): 150 to 176 s each on 16 vCPUs (AMD EPYC, Intel Xeon).", "a search with the learned potential PET-MAD, 4 runs (23 atoms): 177 to 306 s each on 32 vCPUs (AMD EPYC).", "PBEsol relaxation in VASP, 13 runs (23 atoms): 73 to 1,009 s each on 16 vCPUs (AMD EPYC, Intel Xeon).", "PBEsol forces on displaced atoms in VASP, 14 runs (23 atoms): 564 to 1,859 s each on 16 vCPUs (AMD EPYC, Intel Xeon).", "r²SCAN+rVV10 relaxation in VASP, 7 runs (23 atoms): 374 to 1,296 s each on 16 vCPUs (AMD EPYC, Intel Xeon).", "PBEsol permittivity and Born charges by perturbation theory in VASP, 5 runs (23 atoms): 568 to 1,357 s each on 16 vCPUs (AMD EPYC, Intel Xeon).", "r²SCAN+rVV10 forces on displaced atoms in VASP, 11 runs (23 atoms): 576 to 1,361 s each on 16 vCPUs (AMD EPYC, Intel Xeon).", "r²SCAN+rVV10 relaxation under constant forces in VASP, 3 runs (23 atoms): 774 to 1,247 s each on 16 vCPUs (AMD EPYC, Intel Xeon).", "r²SCAN+rVV10 levels on a fine mesh in VASP (23 atoms): 539 s on 16 vCPUs (AMD EPYC).", "PBEsol relaxation under constant forces in VASP, 3 runs (23 atoms): 172 to 253 s each on 16 vCPUs (AMD EPYC, Intel Xeon).", "PBEsol levels on a fine mesh in VASP, 4 runs (23 atoms): 204 to 428 s each on 16 vCPUs (AMD EPYC, Intel Xeon).", "LDA relaxation in VASP, 5 runs (23 atoms): 98 to 359 s each on 16 vCPUs (AMD EPYC).", "LDA forces on displaced atoms in VASP, 12 runs (23 atoms): 113 to 1,140 s each on 16 vCPUs (AMD EPYC, Intel Xeon).", "LDA permittivity and Born charges by perturbation theory in VASP, 2 runs (23 atoms): 597 to 1,063 s each on 16 vCPUs (AMD EPYC, Intel Xeon).", "LDA relaxation under constant forces in VASP, 3 runs (23 atoms): 163 to 203 s each on 16 vCPUs (AMD EPYC, Intel Xeon).", "LDA levels on a fine mesh in VASP (23 atoms): 320 s on 16 vCPUs (AMD EPYC).", "HSE06 single point in VASP, 3 runs (23 atoms): 588 to 780 s each on 32 vCPUs (AMD EPYC).", "dielectric-dependent hybrid single point in VASP (23 atoms): 516 s on 32 vCPUs (Intel Xeon).", "a relaxation with the learned potential PET-MAD, 2 runs (23 atoms): 72 s each on 8 vCPUs (AMD EPYC)."]}